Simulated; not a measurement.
{"formula": "Sr2Ca3Ag2", "space_group": "C2/m", "property": "surface energy and work function", "of": {"face": "(0 0 1)", "termination": "Ca, with Ag at 1.83 Å beneath it as cut"}, "method": {"name": "r²SCAN on a slab", "program": "dft", "known_error": "In our r²SCAN tests, work functions were 0.2 eV too low on average and up to 0.7 (37 faces of 16 crystals), and five elements' mean surface energies within 21% of measurement; compounds' are untested."}, "notes": ["The surface stress is rough: in our test on one face of a metal, it went from 0.8 to 1.9 N/m with the mesh and the thickness.", "The slab is bare and stoichiometric. A learned potential (PET-OMat) chose its cut and starting positions, from which r²SCAN relaxed it. A reconstruction may have been missed, and no other thickness was tried."], "structure": {"cell": {"a": 13.303, "b": 4.312, "c": 9.798, "beta": 115.07}, "sites": [["Sr", "4i", 0.3414, 0, 0.1994], ["Ca", "2a", 0, 0, 0], ["Ca", "4i", 0.1244, 0, 0.4332], ["Ag", "4i", 0.3401, 0, 0.7732]], "relaxed_in": "r²SCAN", "starting_structure": "a calculated one from the Alexandria database", "slab": {"atoms": 14, "thickness_A": 17.7, "surface_cell": {"a": 4.31, "b": 6.99, "gamma": 108.0}}}, "values": {"surface_energy_J_per_m2": 0.52, "work_function_eV": 2.72, "tensile_surface_stress_averaged_over_directions_N_per_m": 0.3, "outer_atoms_move_out_from_slab_middle_A": {"Ca": -0.21}}, "ground_state": {"method": "r²SCAN", "program": "dft", "energy_above_hull_meV_per_atom": 18, "magnetic_order": "none"}, "notes_on_the_results": {"notes": ["The cut breaks 13.9 Sr–Ca (4.05 Å), 10.5 Ca–Ca (3.72 to 4.04 Å) and 7.0 Ca–Ag (3.35 Å) bonds per nm², for the two new faces together.", "Another cut of this face gives 0.52 J/m²."]}, "run_times": {"this_property": ["The learned potential PET-OMat, first guess at the structure, which DFT may not use (7 atoms): 10 s on 4 vCPUs (AMD EPYC).", "The learned potential PET-OMat, screening and relaxations of candidate slabs, 3 runs (at most 112 atoms): from 20 s (1 face) to 2.5 min (14 faces) on 16 vCPUs (AMD EPYC), summing to 3.7 min.", "r²SCAN relaxation in a fixed cell, 6 runs (cell with vacuum): from 31 s (28 atoms, 27 k-points, 4 steps) to 64 s (42 atoms, 18 k-points, 4 steps) on 16 vCPUs, summing to 4.9 min.", "r²SCAN single point, 11 runs: from 18 s (7 atoms, 858 k-points) to 99 s (21 atoms, 78 k-points, cell with vacuum) on 16 vCPUs, summing to 10 min.", "Together these used 5.1 vCPU-hours.", "These runs were for 6 cuts of its faces together."]}}